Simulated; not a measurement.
{"material": "amorphous SiO₂/largely crystalline HfO₂ with an oxide layer of 75% B and 25% Sn", "family": "dipole layers between amorphous silica and largely crystalline hafnia", "design": {"dopant": "Sn", "codopant": "B", "share": 75}, "added_cations_1e14_per_cm2": {"B": 5.44, "Sn": 1.81}, "method": "Learned potentials made this structure. NEP89 quenched the two films, and PET-MAD relaxed them, and then, with every mass set to 25 u, melted the middle of the stack at 5000 K, held it at 3200 K for 4.5 ps, cooled it to 1400 K in 9 ps and then to 100 K, and relaxed it. r²SCAN at 500 eV (PAW, Γ point, dipole correction) then relaxed it for up to 12 steps, towards 0.12 eV/Å. Atoms tagged 0 stayed where the potentials put them, and those tagged 2 moved as one body. The undoped stacks' and crystalline oxides' values were calculated beforehand in the DFT code, with the same PAW files. A threshold shift is the vacuum step of a blank, which is the same stack with a layer of HfO₂, less this stack's.", "check_against_measurements": "This method missed its check: for six elements, differences between mean shifts were 0.32 V off, where 0.25 was allowed and predicting no change gives 0.44. That supports a large change's direction, and not its size. The other quantities are unchecked. No measured shift was compared for B. No measured shift was compared for Sn.", "limits": "There is no silicon channel, gate metal or fixed charge, and the layer was put at the interface by hand. The potentials have no explicit long-range electrostatics. PET-MAD's energies favour large dipoles more than r²SCAN's do, so it probably exaggerates differences between layers. The slab's free faces can set its gap. The melt's height is fixed by an assumed volume for each oxide, which the added thickness mostly repeats.", "note": "This is one small glass. Its step scatters from glass to glass by 0.6 to 1.2 V, depending on the layer, so only the mean of many is a prediction. A state's shares are as the DFT code divides it among the atoms, and another division would give other shares.", "zero_of_the_shifts": "The blank only adds HfO₂ to HfO₂, which should shift nothing, yet its vacuum step lies 0.26 ± 0.05 V from that of the stack with no layer, for an unknown cause. So the zero of these shifts is unsure by about that much, and those from the blank were mostly more negative than the measured ones. This layer's mean shift is negative from the blank and positive from the stack with no layer, so the calculation doesn't show which way it moves a threshold.", "threshold_shift_of_all_cells_V": {"mean": -0.013, "standard_error": 0.08, "cells": 111, "mean_from_the_stack_with_no_layer": 0.24}, "r2SCAN": {"vacuum_step_hafnia_less_silica_eV": -2.666, "slab_gap_eV": 3.991, "highest_filled_state_shares": {"O": 0.97, "Si": 0.03, "Hf": 0.0, "B": 0.0, "Sn": 0.0}, "lowest_empty_state_shares": {"O": 0.39, "Si": 0.0, "Hf": 0.61, "B": 0.0, "Sn": 0.0}, "threshold_shift_V": 1.898, "largest_force_left_eV_per_angstrom": 0.095, "dopants": {"B": {"effective_coordination_number": 3.12, "oxygen_bond_angstrom": 1.393, "share_of_its_oxygens_on_Si": 0.12, "share_of_its_oxygens_on_Hf": 0.59}, "Sn": {"effective_coordination_number": 4.01, "oxygen_bond_angstrom": 1.966, "share_of_its_oxygens_on_Si": 0.25, "share_of_its_oxygens_on_Hf": 0.25}}, "Si_O_Si_bridges": 45, "oxygens_on_one_Si": 6, "O_O_bonds": 0}, "structure_from_the_learned_potentials": {"cell_angstrom": [10.5, 10.5, 29.0], "elements": "O Si Si O O Si Si O O Si O O O O O O Si Si O O O O O Si O O O O O Si O O Si Si Si O O O O O Si O Si O O Si O Si O O O O O O Si Si Si O Si O Si O O O O O Si Si Si O O O O O Hf O O O O O Hf O Hf O Hf O O O O Hf O O O O O Hf O Hf Hf O Hf O O Hf Hf O O O O Hf O O Hf O O Hf Hf O Hf Hf O Hf Hf O O O Hf O O O O Hf O Hf O O Hf Hf O O O O O O O B O B B O B B O O O O O Sn O O Sn O O B O", "tags": "100010010110110111110011000011111010011100101100100110011100101100100111222212212121221211222221122221211212112212211212111111212112211222111111111111111111111111111", "positions_angstrom": [[0.978, 3.422, 10.635], [0.858, 0.258, 6.555], [0.683, 7.931, 6.207], [0.767, 7.976, 7.837], [7.701, 4.828, 14.09], [5.648, 7.048, 6.462], [1.409, 3.101, 6.62], [1.587, 5.367, 13.052], [6.904, 7.275, 5.409], [3.677, 0.953, 11.451], [0.075, 9.418, 12.042], [8.52, 2.298, 8.082], [3.725, 2.936, 14.927], [4.26, 0.389, 14.348], [2.857, 6.079, 7.927], [2.559, 10.456, 12.079], [2.476, 6.295, 12.112], [4.569, 1.964, 13.968], [8.716, 7.722, 11.178], [1.894, 8.898, 10.143], [10.346, 3.455, 6.362], [1.143, 9.414, 5.673], [3.007, 1.661, 10.139], [9.273, 9.23, 11.059], [4.306, 6.373, 5.806], [8.108, 4.556, 6.861], [7.948, 8.412, 7.494], [8.141, 2.042, 5.609], [7.97, 10.184, 11.392], [7.765, 2.656, 9.472], [9.476, 5.265, 11.224], [2.089, 6.194, 10.522], [5.288, 6.563, 11.473], [8.178, 8.204, 5.873], [6.567, 0.061, 10.614], [1.36, 10.481, 8.078], [1.685, 6.778, 5.679], [5.093, 0.137, 11.284], [6.411, 9.392, 9.492], [2.235, 7.856, 12.527], [8.206, 0.493, 6.163], [6.148, 6.028, 7.61], [0.392, 4.678, 13.894], [6.993, 0.261, 7.258], [10.225, 3.53, 12.926], [1.673, 9.16, 11.746], [1.627, 2.932, 8.207], [8.802, 3.104, 6.686], [9.907, 9.475, 9.574], [5.395, 8.51, 7.191], [6.852, 3.969, 9.112], [6.764, 1.505, 9.933], [4.629, 6.65, 9.948], [9.749, 0.4, 6.677], [2.838, 5.842, 6.333], [2.258, 3.037, 9.692], [8.297, 6.248, 10.717], [6.787, 5.912, 11.276], [6.639, 9.308, 7.926], [1.596, 1.596, 5.987], [10.039, 3.74, 11.324], [2.412, 4.269, 6.047], [4.033, 5.796, 12.206], [5.567, 7.82, 12.505], [9.667, 7.594, 5.684], [8.064, 9.692, 5.168], [3.282, 5.806, 9.475], [0.899, 9.18, 8.928], [7.376, 5.182, 8.178], [8.315, 6.114, 9.097], [8.88, 2.836, 10.639], [3.409, 4.189, 9.647], [4.688, 6.575, 22.021], [4.358, 8.325, 23.832], [3.209, 10.075, 23.406], [7.166, 4.825, 23.785], [8.63, 4.784, 19.713], [9.611, 8.328, 23.829], [7.209, 10.079, 21.826], [3.633, 5.08, 16.698], [0.545, 1.325, 22.299], [0.874, 6.664, 18.209], [5.802, 4.824, 22.307], [8.713, 8.3, 20.011], [3.212, 3.075, 23.403], [1.914, 4.831, 23.782], [3.697, 2.924, 18.099], [7.215, 6.569, 21.824], [6.137, 4.771, 20.167], [7.578, 10.046, 19.799], [4.685, 3.075, 22.012], [4.684, 10.078, 22.021], [9.936, 6.579, 22.016], [1.913, 1.325, 23.772], [9.61, 4.831, 23.832], [2.148, 10.233, 19.668], [1.016, 8.409, 20.134], [8.465, 6.576, 23.409], [5.8, 1.328, 22.31], [9.608, 1.321, 23.827], [8.464, 3.076, 23.414], [6.408, 10.116, 18.219], [1.96, 3.079, 21.819], [2.19, 3.192, 19.63], [5.031, 4.606, 18.351], [7.215, 3.076, 21.827], [1.282, 9.707, 17.815], [9.936, 3.079, 22.023], [0.589, 1.282, 19.85], [2.388, 3.219, 16.337], [9.93, 10.076, 22.011], [7.169, 8.325, 23.777], [10.097, 5.039, 18.326], [1.96, 10.072, 21.818], [1.964, 6.575, 21.819], [7.568, 3.027, 19.817], [7.457, 6.582, 19.659], [4.354, 1.33, 23.831], [5.189, 8.393, 18.062], [3.212, 6.574, 23.407], [3.891, 9.892, 18.8], [4.873, 1.207, 18.551], [2.211, 6.494, 19.711], [6.068, 6.463, 18.19], [3.405, 4.823, 19.719], [8.233, 1.994, 16.206], [0.551, 4.83, 22.304], [2.845, 9.866, 16.003], [1.917, 8.327, 23.776], [1.19, 3.771, 17.965], [8.909, 6.797, 18.086], [8.463, 10.075, 23.408], [7.166, 1.33, 23.786], [10.154, 8.364, 18.577], [6.163, 8.299, 20.091], [4.356, 4.821, 23.826], [0.549, 8.329, 22.301], [5.798, 8.327, 22.307], [6.274, 2.933, 18.311], [6.132, 1.28, 20.236], [3.606, 7.41, 18.819], [8.688, 1.316, 20.281], [4.727, 5.892, 14.691], [1.738, 1.322, 16.761], [5.4, 8.362, 16.074], [3.956, 0.156, 15.659], [3.202, 1.431, 19.979], [8.467, 5.946, 14.321], [9.71, 1.147, 19.256], [9.33, 2.367, 18.378], [8.887, 2.76, 17.109], [1.926, 10.482, 16.807], [9.394, 10.35, 18.652], [4.0, 2.16, 12.466], [4.638, 0.824, 16.615], [6.146, 2.294, 14.024], [0.97, 3.99, 15.215], [5.906, 7.443, 14.432], [9.834, 5.858, 14.299], [7.862, 7.159, 14.518], [7.163, 3.384, 15.259], [8.924, 4.114, 16.894], [0.792, 4.823, 20.182], [4.671, 5.152, 15.791], [5.798, 4.452, 16.297]]}, "structure_after_r2SCAN": {"cell_angstrom": [10.5, 10.5, 29.0], "elements": "O Si Si O O Si Si O O Si O O O O O O Si Si O O O O O Si O O O O O Si O O Si Si Si O O O O O Si O Si O O Si O Si O O O O O O Si Si Si O Si O Si O O O O O Si Si Si O O O O O Hf O O O O O Hf O Hf O Hf O O O O Hf O O O O O Hf O Hf Hf O Hf O O Hf Hf O O O O Hf O O Hf O O Hf Hf O Hf Hf O Hf Hf O O O Hf O O O O Hf O Hf O O Hf Hf O O O O O O O B O B B O B B O O O O O Sn O O Sn O O B O", "tags": "100010010110110111110011000011111010011100101100100110011100101100100111222212212121221211222221122221211212112212211212111111212112211222111111111111111111111111111", "positions_angstrom": [[0.988, 3.434, 10.64], [0.858, 0.258, 6.555], [0.683, 7.931, 6.207], [0.767, 7.976, 7.837], [7.74, 4.815, 14.108], [5.648, 7.048, 6.462], [1.409, 3.101, 6.62], [1.606, 5.368, 13.058], [6.904, 7.275, 5.409], [3.692, 0.956, 11.464], [0.087, 9.412, 12.051], [8.52, 2.298, 8.082], [3.809, 2.915, 14.975], [4.346, 0.376, 14.394], [2.857, 6.079, 7.927], [2.575, 10.46, 12.1], [2.494, 6.304, 12.119], [4.637, 1.947, 13.992], [8.716, 7.724, 11.193], [1.899, 8.905, 10.147], [10.346, 3.455, 6.362], [1.143, 9.414, 5.673], [3.01, 1.678, 10.17], [9.283, 9.227, 11.065], [4.306, 6.373, 5.806], [8.108, 4.556, 6.861], [7.948, 8.412, 7.494], [8.141, 2.042, 5.609], [7.983, 10.187, 11.4], [7.771, 2.662, 9.471], [9.494, 5.279, 11.239], [2.11, 6.201, 10.532], [5.306, 6.556, 11.484], [8.178, 8.204, 5.873], [6.583, 0.06, 10.614], [1.36, 10.481, 8.078], [1.685, 6.778, 5.679], [5.103, 0.137, 11.279], [6.431, 9.39, 9.498], [2.249, 7.863, 12.536], [8.206, 0.493, 6.163], [6.148, 6.028, 7.61], [0.43, 4.655, 13.9], [6.993, 0.261, 7.258], [10.235, 3.53, 12.93], [1.686, 9.165, 11.748], [1.627, 2.932, 8.207], [8.802, 3.104, 6.686], [9.911, 9.472, 9.582], [5.395, 8.51, 7.191], [6.852, 3.969, 9.112], [6.781, 1.505, 9.941], [4.64, 6.643, 9.964], [9.749, 0.4, 6.677], [2.838, 5.842, 6.333], [2.26, 3.044, 9.689], [8.307, 6.249, 10.722], [6.802, 5.904, 11.293], [6.639, 9.308, 7.926], [1.596, 1.596, 5.987], [10.049, 3.752, 11.323], [2.412, 4.269, 6.047], [4.051, 5.806, 12.234], [5.6, 7.814, 12.528], [9.667, 7.594, 5.684], [8.064, 9.692, 5.168], [3.291, 5.808, 9.472], [0.899, 9.18, 8.928], [7.376, 5.182, 8.178], [8.318, 6.107, 9.104], [8.886, 2.855, 10.638], [3.414, 4.192, 9.649], [4.778, 6.566, 22.065], [4.448, 8.316, 23.876], [3.299, 10.066, 23.45], [7.256, 4.816, 23.83], [8.703, 4.77, 19.764], [9.701, 8.319, 23.873], [7.299, 10.07, 21.871], [3.695, 5.063, 16.728], [0.635, 1.316, 22.344], [0.944, 6.65, 18.259], [5.892, 4.816, 22.352], [8.795, 8.288, 20.048], [3.302, 3.066, 23.448], [2.004, 4.822, 23.826], [3.772, 2.915, 18.142], [7.305, 6.56, 21.869], [6.212, 4.764, 20.21], [7.661, 10.036, 19.843], [4.775, 3.066, 22.057], [4.774, 10.069, 22.066], [10.026, 6.57, 22.06], [2.003, 1.316, 23.816], [9.7, 4.822, 23.877], [2.217, 10.224, 19.702], [1.082, 8.404, 20.174], [8.555, 6.567, 23.453], [5.89, 1.318, 22.355], [9.698, 1.312, 23.872], [8.553, 3.067, 23.458], [6.492, 10.091, 18.268], [2.05, 3.07, 21.864], [2.264, 3.184, 19.657], [5.095, 4.6, 18.389], [7.305, 3.067, 21.872], [1.366, 9.689, 17.852], [10.026, 3.07, 22.068], [0.664, 1.28, 19.892], [2.448, 3.215, 16.355], [10.019, 10.066, 22.055], [7.259, 8.316, 23.822], [10.168, 5.024, 18.376], [2.05, 10.064, 21.863], [2.054, 6.566, 21.864], [7.643, 3.018, 19.861], [7.529, 6.574, 19.695], [4.444, 1.321, 23.876], [5.255, 8.394, 18.088], [3.302, 6.565, 23.451], [3.968, 9.893, 18.844], [4.946, 1.207, 18.591], [2.278, 6.491, 19.751], [6.132, 6.461, 18.234], [3.473, 4.82, 19.748], [8.289, 1.999, 16.241], [0.64, 4.82, 22.349], [2.971, 9.846, 16.078], [2.006, 8.318, 23.82], [1.265, 3.769, 17.996], [8.973, 6.778, 18.135], [8.553, 10.066, 23.452], [7.256, 1.321, 23.831], [10.226, 8.353, 18.597], [6.248, 8.294, 20.136], [4.446, 4.812, 23.871], [0.639, 8.32, 22.345], [5.888, 8.318, 22.352], [6.345, 2.936, 18.362], [6.214, 1.266, 20.275], [3.68, 7.416, 18.896], [8.773, 1.316, 20.344], [4.801, 5.884, 14.733], [1.847, 1.304, 16.815], [5.476, 8.356, 16.096], [4.07, 0.141, 15.71], [3.267, 1.42, 20.015], [8.515, 5.928, 14.354], [9.784, 1.147, 19.309], [9.399, 2.355, 18.419], [8.952, 2.755, 17.149], [2.031, 10.462, 16.854], [9.479, 10.344, 18.713], [4.043, 2.139, 12.504], [4.761, 0.81, 16.659], [6.217, 2.279, 14.047], [1.038, 3.94, 15.202], [5.961, 7.436, 14.442], [9.88, 5.826, 14.363], [7.912, 7.144, 14.55], [7.223, 3.376, 15.276], [8.994, 4.111, 16.938], [0.866, 4.805, 20.225], [4.736, 5.126, 15.82], [5.859, 4.421, 16.333]]}, "run_times": ["melt and quench of 2 cells with the learned potential PET-MAD, 64 runs (165 atoms): 3,891 to 7,274 s each on 4 vCPUs (AMD EPYC).", "r²SCAN relaxation, 127 runs (165 atoms): 132 to 909 s each on 16 vCPUs (AMD EPYC, Intel Xeon).", "HSE06 single point, 4 runs (165 atoms): 714 to 772 s each on 16 vCPUs (Intel Xeon)."]}